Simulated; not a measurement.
{"formula": "Ag3InAl2Se6", "space_group": "I-4", "property": "surface energy and band edges", "of": {"face": "(1 0 3)", "terminations": ["3 Ag, with Se at 0.64 Å beneath it as cut", "3 Se, with In2Al at 0.50 Å beneath it as cut"]}, "method": {"name": "r²SCAN+rVV10 on a slab, with HSE06 for the band edges that are marked so", "program": "dft", "known_error": "In our tests on ten faces, ionisation energies were on average 0.4 eV off in HSE06 and 0.8 in r²SCAN, and up to 1.1 and 1.7 too low (MgO), and seven faces' affinities 0.3 and 0.4 eV off on average, and up to 0.9 and 1.2; the surface energy is untested."}, "notes": ["The cut breaks 7.8 Ag–Se (2.63 to 2.66 Å), 1.7 In–Se (2.59 Å) and 0.9 Al–Se (2.40 Å) bonds per nm², for the two new faces together.", "The slab's two sides differ, so its energy and stress are their means, and any pair of numbers is in the order of the terminations.", "The slab is bare and stoichiometric. A learned potential (PET-OMat) chose its cut and starting positions, from which r²SCAN+rVV10 relaxed it, with its middle held. A reconstruction may have been missed.", "The remaining notes are on the crystal's structure and ground state.", "r²SCAN+rVV10 puts Cu's and Ag's filled d levels too high, so such a compound's gap is typically 0.6 to 1.1 eV too narrow, and can close."], "caution": "Some of these results are doubtful; see the notes after them.", "structure": {"cell": {"a": 6.024, "c": 33.53}, "sites": [["Ag", "2a", 0, 0, 0], ["Ag", "2c", 0, 0.5, 0.25], ["Ag", "4e", 0, 0, 0.3365], ["Ag", "4f", 0, 0.5, 0.5792], ["In", "4e", 0, 0, 0.166], ["Al", "2b", 0, 0, 0.5], ["Al", "2d", 0, 0.5, 0.75], ["Al", "4f", 0, 0.5, 0.0804], ["Se", "8g", 0.2134, 0.2517, 0.4601], ["Se", "8g", 0.2269, 0.2609, 0.12], ["Se", "8g", 0.2319, 0.2677, 0.7902]], "relaxed_in": "r²SCAN+rVV10", "starting_structure": "a guess, made by putting other elements into another crystal's structure, and relaxing or resizing it with learned potentials", "slab": {"atoms": 72, "thickness_A": 15.9, "surface_cell": {"a": 6.02, "b": 19.28, "gamma": 99.0}}}, "values": {"mean_surface_energy_J_per_m2": 0.49, "ionisation_energy_eV": [5.75, 5.93], "electron_affinity_eV": [4.51, 4.69], "ionisation_energy_hse06_eV": [6.08, 6.29], "electron_affinity_hse06_eV": [4.27, 4.48], "mean_tensile_surface_stress_averaged_over_directions_N_per_m": 0.1, "outer_atoms_move_out_from_slab_middle_A": [{"Ag": -0.99}, {"Se": -0.07}]}, "ground_state": {"method": "r²SCAN+rVV10", "program": "dft", "energy_above_hull_meV_per_atom": 1, "magnetic_order": "none"}, "notes_on_the_results": {"notes": ["Relaxing forms new Ag–Ag bonds of 2.86 Å.", "It moves Ag atoms by up to 1.2 Å, so the values are of a face that has rearranged, and may no longer end as it was cut.", "Another cut of this face gives 0.52 J/m², as the mean of its two sides."]}, "run_times": {"this_property": ["The learned potential PET-OMat, first guess at the structure, which DFT may not use (24 atoms): 9 s on 4 vCPUs (AMD EPYC).", "The learned potential PET-OMat, screening and relaxations of candidate slabs, 4 runs: from 84 s (at most 128 atoms, 1 face) to 13 min (at most 128 atoms, 13 faces) on 16 vCPUs, summing to 19 min.", "r²SCAN+rVV10 single point, 21 runs: from 20 s (72 atoms, 2 k-points, cell with vacuum) to 4.4 min (120 atoms, 6 k-points, cell with vacuum) on 16 vCPUs, summing to 32 min.", "r²SCAN+rVV10 single point, 2 runs (24 atoms): 93 s (24 k-points) and 2.2 min (36 k-points) on 4 vCPUs (Intel Xeon).", "r²SCAN+rVV10 relaxation in a fixed cell, 10 runs (cell with vacuum): from 60 s (48 atoms, 3 k-points, 5 steps) to 4.5 min (120 atoms, 3 k-points, 7 steps) on 16 vCPUs, summing to 25 min.", "r²SCAN+rVV10 single point with band energies, 5 runs (cell with vacuum): from 3.9 min (72 atoms, 8 k-points, bands at 11 k-points) to 9.4 min (120 atoms, 6 k-points, bands at 17 k-points) on 16 vCPUs (Intel Xeon), summing to 35 min.", "r²SCAN+rVV10 single point with band energies (24 atoms, 25 k-points, bands at 1 k-point): 54 s on 4 vCPUs (Intel Xeon).", "HSE06 single point with band energies (24 atoms, 25 k-points, bands at 1 k-point): 1.7 min on 32 vCPUs (Intel Xeon).", "HSE06 single point, 5 runs (2 k-points, cell with vacuum): from 2.3 min (72 atoms) to 4.9 min (48 atoms) on 16 vCPUs, summing to 18 min.", "Together these used 36 vCPU-hours.", "These runs were for 5 cuts of its faces together."]}}